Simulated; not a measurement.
{"formula": "Ti2.2Mn0.8AlC", "space_group": "Pm-3m", "property": "random alloy", "of": {"alloy": "(Ti1-xMnx)3AlC", "x": 0.267}, "method": {"name": "r²SCAN on a special quasirandom cell of 50 atoms, at 0 K and without the entropy of mixing", "program": "The DFT code, and icet 4.0 for the arrangement", "known_error": "We have no test on such alloys, and in our tests on eight alloys of two metals, the mixing energy missed the measured or fitted one by 17 meV per atom on average, and by 48 in Cu–Au."}, "notes": ["In our tests on metals, r²SCAN made strong magnets' moments 14% too large on average, and gave moments to many that have no magnetic order, which can also shift a mixing energy.", "The distances are means over each shared site's 2 nearest atoms.", "Our list of phases has no other structure of this formula, so none was compared."], "values": {"mixing_energy_meV_per_atom": 11.7, "interaction_parameter_eV_per_shared_site": 0.1, "formation_energy_eV_per_atom": -0.525, "net_spin_moment_μB_per_atom": 0.0, "mean_sizes_of_spin_moments_in_atomic_spheres_μB": {"Ti": 0.12, "Mn": 3.04}, "density_g_per_cm3": 4.45, "volume_Å3_per_atom": 14.06, "volume_above_vegards_law_percent": 1.1, "mean_nearest_neighbour_distances_Å": {"Ti–C": 2.08, "Mn–C": 2.01}}, "structure": {"cell": {"a": 4.127}, "sites": [[{"Ti": 0.733, "Mn": 0.267}, "3c", 0, 0.5, 0.5], ["Al", "1a", 0, 0, 0], ["C", "1b", 0.5, 0.5, 0.5]], "relaxed_in": "r²SCAN", "starting_structure": "one between the relaxed Ti3AlC and Mn3AlC, both begun in the structure of Ti3AlC, which is a calculated one from the Materials Project"}, "ground_state": {"method": "r²SCAN", "program": "dft", "energy_above_hull_meV_per_atom": 135}, "notes_on_the_results": {"notes": ["Among measured and predicted phases the hull is of Ti3AlC2 (P6_3/mmc), Mn2TiAl (Fm-3m) and Ti2MnAl (F-43m), and lies 123 meV per atom below the end members in this structure, from which the mixing energy is taken.", "The mixing energy takes the end members on the cell's own k-points, and would be 11.7 meV per atom with them on their usual meshes. In our tests on small cells of metals, the k-points left errors of up to 4 meV per atom in the mixing energy.", "The cell's spins were started in the antiferromagnetic order that was found for Mn3AlC. No other start was tried, so a lower state may exist, and a real alloy's spins may be disordered. The mixing energy is taken from each end member's own lowest state, which for Ti3AlC has no moments.", "The structure is the supercell's average, in Ti3AlC's symmetry, and the atoms lie up to 0.12 Å from its sites. A learned potential took the relaxation's first steps, and DFT finished it.", "The formation energy is relative to ω-Ti (lower in r²SCAN than its usual form), antiferromagnetic δ-Mn (lower in r²SCAN than its usual form), fcc Al and graphite."]}, "run_times": {"this_property": ["r²SCAN single point, 24 runs: from 3 s (5 atoms, 500 k-points, spin-polarised, light settings) to 21 s (5 atoms, 1,500 k-points) on 4 vCPUs, summing to 3.5 min.", "r²SCAN single point, 3 runs (spin-polarised): from 14 s (10 atoms, 1,024 k-points) to 5.6 min (50 atoms, 150 k-points) on 16 vCPUs (AMD EPYC), summing to 6.6 min.", "r²SCAN relaxation, 2 runs (5 atoms): 6 s (500 k-points, 4 steps) and 11 s (686 k-points, spin-polarised, 7 steps) on 4 vCPUs (AMD EPYC).", "r²SCAN relaxation, 2 runs (spin-polarised, 6 steps): 10 s (10 atoms, 294 k-points) and 5.6 min (50 atoms, 60 k-points) on 16 vCPUs (AMD EPYC).", "r²SCAN single point with band energies (5 atoms, 686 k-points, bands at 118 k-points): 6 s on 4 vCPUs (AMD EPYC).", "r²SCAN single point with band energies (10 atoms, 1,024 k-points, bands at 186 k-points, spin-polarised): 16 s on 16 vCPUs (AMD EPYC).", "The learned potential PET-OMat, first guess at the structure, which DFT may not use (5 atoms): 9 s on 4 vCPUs (AMD EPYC).", "The learned potential PET-OMat, relaxations of the shaken end members, with the choice of their supercell (50 atoms): 34 s on 4 vCPUs (AMD EPYC).", "icet and the learned potential PET-OMat, search for a special quasirandom structure, and its relaxation to start DFT from (50 atoms): 23 s on 4 vCPUs (Intel Xeon).", "Together these used 3.7 vCPU-hours.", "Its runs, timed or not, include those on its pure end members."]}}